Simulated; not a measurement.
{"formula": "Nb3Au", "space_group": "Pm-3n", "property": "relaxed structure and ground state", "method": {"name": "r²SCAN", "program": "VASP 6.6.1", "in_general": "The crystal is relaxed with density functional theory in VASP, a plane-wave PAW code, using r²SCAN, a meta-GGA functional, with spin. DFT starts from a learned potential's guess (PET-MAD or PET-OMat) where that lies near the starting structure, and from the starting structure too where the guess goes far. A few collinear magnetic orders are tried wherever a moment survives, and the relaxation keeps the starting symmetry unless such an order lowers it. All this is at 0 K, for perfectly ordered crystals, without zero-point energy, spin–orbit coupling, a Hubbard U or long-range dispersion forces. VASP gives the energies, forces and stresses, and our own optimiser moves the atoms and the cell, with the stress corrected for the finite cutoff."}, "caution": "Some of these results are doubtful; see the notes after them.", "values": {"volume_Å3_per_atom": 17.75, "density_g_per_cm3": 11.13, "formation_energy_eV_per_atom": -0.125, "cohesive_energy_eV_per_atom": 5.78, "band_gap_eV": 0.0, "magnetic_order": "ferromagnetic", "net_spin_moment_μB_per_formula_unit": 0.68, "largest_atomic_spin_moment_μB": 0.13}, "structure": {"cell": {"a": 5.217}, "sites": [["Nb", "6c", 0.25, 0, 0.5], ["Au", "2a", 0, 0, 0]], "relaxed_in": "r²SCAN", "starting_structure": "a measured one from the Crystallography Open Database", "before_relaxation": {"space_group": "Pm-3n", "cell": {"a": 5.208}, "sites": [["Nb", "6c", 0.25, 0, 0.5], ["Au", "2a", 0, 0, 0]]}}, "measured": ["Measured at an unlisted temperature: a = 5.208 Å (Flükiger et al., Physics Letters A, 1969; COD 1510254). The relaxed volume is 0.5% larger."], "notes_on_the_results": {"notes": ["Relaxed Nb₃Au: space group Pm-3n, 8 atoms in the primitive cell, 17.75 Å³ per atom, 11.13 g/cm³", "Neighbours: Nb has 10 Nb (2 at 2.61 and 8 at 3.19 Å) and 4 Au at 2.92 Å. Au has 12 Nb at 2.92 Å [icosahedron].", "Formation energy: −0.125 eV per atom, from bcc Nb (space group Im-3m) and fcc Au (space group Fm-3m).", "Magnetism: undecided, since the lowest states are too close to rank with confidence. One has no moments, and the results here are for another, which is ferromagnetic, with a net moment of 0.68 μB per formula unit (μ₀M = 0.111 T). The moments within atomic spheres, whose radii are about 0.4 of each atom's shortest bond and so grow with it, are Nb 0.13, Au 0.03 μB. DFT often gives a metal weak moments that the real one lacks, so these may not be real.", "This is the lowest state found from seven collinear starts. On the structure relaxed from parallel spins, rougher runs with fewer k-points give the states these energies in meV per Nb: parallel, −2.1; no moments, 0. With the full k-points, and relaxed only where that promised a gain, the best other state lies 1.9 meV per Nb higher.", "Band gap (r²SCAN): none, so it is a metal. The density of states at the Fermi level, averaged over about 0.1 eV, is 1.38 per eV per atom. Its spin polarisation is 13%, in favour of the majority spin."]}, "run_times": {"this_calculation": ["VASP, r²SCAN single point, 7 runs (8 atoms): from 1.9 min (256 k-points, light settings) to 7.0 min (256 k-points, spin-polarised, light settings) on 4 vCPUs, summing to 29 min.", "VASP, r²SCAN single point, 3 runs (16 atoms, 128 k-points, spin-polarised, light settings): 7.3 to 23 min each on 16 vCPUs, summing to 38 min.", "The learned potential PET-OMat, finite-difference Hessian to precondition DFT's relaxation (8 atoms): 13 s on 4 vCPUs (AMD EPYC).", "VASP, r²SCAN relaxation (8 atoms, 128 k-points, 2 steps): 3.3 min on 4 vCPUs (Intel Xeon).", "VASP, r²SCAN single point with band energies (8 atoms, 500 k-points, bands at 48 k-points, spin-polarised): 4.9 min on 16 vCPUs (AMD EPYC).", "Together these used 14 vCPU-hours."]}}